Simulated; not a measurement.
{"formula": "Mg3Se2S", "space_group": "Cc", "property": "point defect", "of": {"defect": "S on Se's site", "site": ["Se", "4a", 0.3824, 0.2525, 0.6336]}, "method": {"name": "HSE06 supercell at one k-point, with the atoms held where r²SCAN+rVV10 left them after a search in PBEsol, and corrected for its size", "program": "VASP 6.6.1, with our DFT code for the band gap and the permittivities, and pydefect 0.10.1 for the correction", "known_error": "This sort of defect wasn't checked systematically, but donors' levels deeper than 0.1 eV were 0.3 eV from measured ones on average, and anion vacancies' 0.5 eV."}, "notes": ["An electron that might trap itself beside it wasn't sought. Only the nearest neighbours are listed, so longer bonds may be left out.", "The remaining notes are on the crystal's structure and ground state.", "The gap in r²SCAN+rVV10 is typically 20 to 30% too narrow, by our tests."], "caution": "Some of these results are doubtful; see the notes after them.", "structure": {"cell": {"a": 7.143, "b": 12.379, "c": 7.138, "beta": 109.4}, "sites": [["Mg", "4a", 0, 0.0774, 0], ["Mg", "4a", 0.0032, 0.2436, 0.5133], ["Mg", "4a", 0.0176, 0.4162, 0.0138], ["Se", "4a", 0.3811, 0.0839, 0.1337], ["Se", "4a", 0.3824, 0.2525, 0.6336], ["S", "4a", 0.3818, 0.4186, 0.1342]], "relaxed_in": "r²SCAN+rVV10", "starting_structure": "a calculated one from the Alexandria database"}, "values": {"host_band_gap_eV": 3.85, "stable_charges": [0], "further_charges_may_be_stable": true, "transition_levels": []}, "ground_state": {"method": "r²SCAN+rVV10", "program": "our DFT code", "energy_above_hull_meV_per_atom": 39, "magnetic_order": "none"}, "notes_on_the_results": {"notes": ["Charges from +2 to −2 were calculated, in a supercell of 48 atoms whose images lie 10.9 Å apart. There, at one mean-value k-point, away from Γ, VASP relaxed 18 defect structures with PBEsol, and then, with r²SCAN+rVV10, the best at each charge that the defect held. A relaxation stops, often at its first step in the second functional, once it is predicted to gain under 4 meV more in the first or 8 meV in the second, and that gain is counted. One that runs out of steps may have up to 50 meV left. The size correction (after Kumagai and Oba) uses a static permittivity of 6.5. Of two sites it is on the one that is lowest at a charge of 0, by 0.00 eV in PBEsol. Its other charges were started only there, and on another site its levels may differ.", "VASP then ran HSE06 on two of the defect's structures and on the perfect cell, with the atoms held. Those are the states that were stable in r²SCAN or might become so, and the hybrid hasn't tested any other charge. The valence-band top is the perfect cell's highest level, moved by r²SCAN's step from its k-point to the true top, and the gap of 3.8 eV is HSE06's by our DFT code.", "The study in r²SCAN has these doubts. A hole traps itself beside it by 0.23 eV, and in the perfect crystal by perhaps 0.17 eV, so the defect hardly binds it, and the energy and levels at a charge of +1 aren't counted. The hybrid ran only on its structures, so a level beside a charge of +1 isn't settled here either.", "The defect is neutral at every Fermi level, with no level found in the gap. No positive state was found to be stable in the gap (though the crossing (+1/0) lies only 0.16 eV inside the valence band). No negative state was found to be stable in the gap.", "Counting from the valence-band top, the study from r²SCAN+rVV10's energies, in the same gap, has (+1/0) at 0.23 eV. That study's energy at a charge of +1 isn't plain r²SCAN's, whose self-interaction tends to spread a carrier. The trapped hole's energy is taken from its orbital, as calculated in the same structure without that carrier. Not all of that study's levels are settled.", "At a charge of 0, it has 4 Mg at 2.47 Å, where Se had 4 Mg at 2.56 Å.", "HSE06 often makes so wide a gap too narrow, by a few tenths of an eV or, in the widest, by over 2 eV, so levels may lie further from one edge or both than is given, and one just inside the true gap may be missed."]}, "run_times": {"this_property": ["Our DFT code, r²SCAN single point (12 atoms, 36 k-points): 11 s on 4 vCPUs (Intel Xeon Platinum 8488C).", "Our DFT code, r²SCAN single point (12 atoms, 135 k-points): 3 s on one H100 GPU.", "Our DFT code, r²SCAN single point with band energies, 3 runs (12 atoms): from 11 s (36 k-points, bands at 13 k-points) to 34 s (36 k-points, bands at 78 k-points) on 4 vCPUs, summing to 62 s.", "Our DFT code, HSE06 single point with band energies (12 atoms, 3×3×3 k-mesh, bands at 3 k-points): 65 s on 16 vCPUs (AMD EPYC).", "Our DFT code, r²SCAN DFPT Γ-point phonons, permittivity and Born charges with their ground state (12 atoms, 36 k-points, further k-points of its own for the field's response): 52 s on 16 vCPUs (AMD EPYC).", "pydefect, finite-size charge corrections, 23 runs: 2 to 4 s each on 4 vCPUs, summing to 57 s.", "Its runs, timed or not, include those on the perfect crystal, and the semilocal search for the defect's structures."]}}